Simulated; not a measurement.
{"formula": "Al4Si", "space_group": "I4/m", "property": "relaxed structure and formation energy", "method": {"name": "r²SCAN", "program": "dft", "known_error": "On alloys and other crystals with few anions or none in our tests, it missed measured formation enthalpies by 0.05 eV per atom and volumes by 1.5% on average. Its competing phases and elements may have used one too. Put on one zero, their energies agreed within 0.13 meV per atom in nine of ten, but about one magnetic run in fifty ended in another state."}, "notes": ["A learned potential took the relaxation's first steps, and DFT finished it. No distortion of lower symmetry was looked for, except any that an order of spins or orbitals brings, so the crystal may be unstable against one.", "The hull is built from a list of measured and predicted phases of these elements, in the same method. Most of those were relaxed by a learned potential and then loosely by DFT, which in a few left the potential's cell as it was.", "The states at the Fermi level are averaged over about 0.1 eV.", "The formation energy is relative to fcc Al and diamond Si."], "structure": {"cell": {"a": 6.294, "c": 3.891}, "sites": [["Al", "8h", 0.2013, 0.4002, 0], ["Si", "2a", 0, 0, 0]], "relaxed_in": "r²SCAN", "before_relaxation": {"source": "a calculated one from the Alexandria database", "space_group": "I4/m", "cell": {"a": 6.362, "c": 3.949}, "sites": [["Al", "8h", 0.2019, 0.3999, 0], ["Si", "2a", 0, 0, 0]]}}, "values": {"formation_energy_eV_per_atom": 0.119, "energy_above_hull_meV_per_atom": 119, "cohesive_energy_eV_per_atom": 3.69, "band_gap_eV": 0.0, "states_at_fermi_level_per_eV_per_atom": 0.4, "unenhanced_sommerfeld_coefficient_mJ_per_K2_per_mol_of_atoms": 0.94, "density_g_per_cm3": 2.93, "volume_Å3_per_atom": 15.41, "magnetic_order": "none", "dimensions_of_bonding": 3, "is_polar": false, "nearest_neighbours_Å": {"Al–Si": 2.78}, "neighbours": {"Al": "3 Si (2 at 2.78 and 1 at 2.82 Å) and 9 Al at 2.78 to 2.83 Å [cuboctahedron]", "Si": "12 Al (8 at 2.78 and 4 at 2.82 Å) [cuboctahedron]"}, "shortest_distances_of_other_pairs_Å": {"Si–Si": 3.89}, "lowest_mixture_of_other_formulas": [{"formula": "Al", "share_of_atoms": 0.8}, {"formula": "Si", "share_of_atoms": 0.2}], "energy_above_that_mixture_meV_per_atom": 119}, "notes_on_the_results": {"notes": ["Another structure of this formula, one from the Materials Project in space group R-3m, lies 9 meV per atom above the crystal.", "No moments survive from a start with parallel spins."]}, "run_times": {"relaxation_and_ground_state": ["The learned potential PET-MAD, first guess at the structure, which DFT may not use (5 atoms): 12 s on 4 vCPUs (AMD EPYC).", "r²SCAN single point, 4 runs (5 atoms): from 5 s (108 k-points, spin-polarised) to 6 s (384 k-points, spin-polarised, light settings) on 4 vCPUs (AMD EPYC), summing to 22 s.", "r²SCAN relaxation (5 atoms, 500 k-points, 13 steps): 15 s on 4 vCPUs (AMD EPYC).", "r²SCAN relaxation (5 atoms, 1,215 k-points, 12 steps): 13 s on 16 vCPUs (AMD EPYC).", "r²SCAN single point with band energies (5 atoms, 640 k-points, bands at 411 k-points): 10 s on 4 vCPUs (AMD EPYC).", "Together these used 7.4 vCPU-minutes."]}}